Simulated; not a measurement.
{"material": "amorphous Si₇₈N₁₇O₅ at 2.291 g/cm³", "nominal_atomic_percent": {"N": 17.0, "O": 5.0, "Si": 78.0}, "how_its_cells_were_made": "Learned potentials (NEPs) cooled 6 melts of about 100 atoms (starting temperature 2900 to 3200 K) at 5 to 22 K/ps, at the stated density. Of several coolings of each, the amorphous one of lowest energy was annealed by the learned potential PET-MAD. The amorphous ones were 5 from NEP89 and 1 from the NEP fitted to PBEsol. VASP, in r²SCAN+rVV10 without spin, then relaxed each glass's atoms at 0 K. Springs hindered gas molecules from forming while it was hot. The density is an input. So fast a quench leaves far more dangling bonds than a real film has, and the composition may really crystallise or unmix.", "cell": "Number 6 of 6. One cell's values scatter about the glass's.", "atoms_in_the_cell": {"N": 16, "O": 5, "Si": 76}, "structure": {"method": "A learned potential's quench, last relaxed in r²SCAN+rVV10 by our DFT code.", "cubic_cell_side_angstrom": 12.091, "positions_angstrom": {"N": [[9.92, 10.9, 1.15], [7.3, 2.85, 8.25], [9.2, 10.54, 8.43], [10.36, 11.48, 10.89], [9.78, 2.1, 7.03], [7.62, 0.25, 6.87], [8.7, 0.84, 9.36], [7.99, 9.69, 6.01], [10.24, 11.6, 6.08], [8.13, 9.82, 10.96], [5.88, 0.48, 10.63], [11.42, 0.32, 8.43], [8.07, 0.49, 12.07], [9.85, 9.96, 3.93], [7.46, 0.51, 2.77], [5.65, 11.83, 1.28]], "O": [[3.84, 3.75, 3.58], [1.01, 3.77, 8.21], [1.36, 4.26, 3.49], [2.44, 4.4, 5.91], [2.08, 2.13, 4.82]], "Si": [[10.5, 4.88, 3.41], [7.73, 3.48, 9.93], [6.26, 6.83, 11.77], [2.35, 11.8, 6.87], [9.74, 9.61, 2.23], [6.37, 11.19, 2.73], [2.89, 3.86, 0.01], [4.94, 6.37, 1.7], [10.0, 2.75, 2.31], [2.32, 0.59, 10.45], [5.41, 10.13, 8.34], [10.03, 11.84, 9.3], [3.16, 6.86, 9.7], [5.23, 10.99, 4.75], [11.87, 1.4, 1.36], [1.06, 6.47, 0.95], [11.34, 11.47, 0.25], [8.75, 11.02, 6.82], [6.23, 9.4, 6.12], [7.52, 1.2, 10.59], [8.7, 1.26, 3.72], [3.25, 10.75, 11.41], [0.91, 11.68, 8.76], [10.22, 11.61, 4.35], [1.81, 6.91, 7.76], [5.31, 7.2, 5.9], [6.09, 6.24, 3.8], [4.54, 1.35, 9.82], [9.56, 6.55, 1.94], [8.21, 3.97, 1.23], [0.56, 5.6, 3.0], [9.11, 8.78, 5.02], [0.24, 0.02, 3.41], [5.25, 5.73, 9.84], [6.71, 9.2, 11.86], [0.89, 9.5, 9.57], [3.33, 9.22, 9.62], [8.96, 11.11, 11.82], [6.91, 4.13, 3.22], [7.97, 7.49, 3.39], [9.8, 3.87, 7.18], [11.77, 7.72, 8.57], [3.03, 10.21, 5.26], [1.21, 4.85, 6.93], [8.31, 1.53, 7.84], [2.93, 7.55, 1.81], [1.63, 7.66, 3.82], [6.08, 3.07, 0.83], [10.1, 4.18, 9.48], [8.39, 7.33, 8.34], [1.2, 2.29, 11.63], [1.03, 1.01, 5.41], [6.91, 0.94, 1.2], [1.64, 5.56, 10.99], [7.14, 2.61, 4.99], [5.42, 11.24, 11.76], [0.36, 3.86, 9.79], [6.44, 6.06, 7.74], [8.47, 5.96, 12.01], [2.47, 3.64, 4.46], [4.23, 4.11, 1.98], [11.05, 5.24, 5.83], [11.04, 0.91, 6.82], [7.96, 9.58, 9.22], [2.39, 9.71, 1.19], [6.12, 0.68, 6.03], [7.47, 4.05, 6.95], [4.51, 0.31, 7.71], [10.22, 7.41, 6.71], [9.88, 6.44, 9.95], [11.36, 8.03, 1.35], [0.45, 9.49, 11.97], [4.89, 3.57, 10.78], [7.42, 9.23, 2.02], [2.95, 7.87, 5.85], [1.58, 10.12, 3.37]]}}, "density": {"method": "It's an input.", "g_per_cm3": 2.29}, "pressure": {"method": "The static pressure at that density, in r²SCAN+rVV10 by our DFT code.", "known_error": "It was within 1.5 GPa of VASP's in 19 films. It depends on the quench, and isn't a prediction of a deposited film's stress.", "gpa": -2.1}, "thermal_conductivity": {"method": "Calculated by the harmonic theory of Allen and Feldman, in r²SCAN+rVV10 without spin, by our plane-wave PAW DFT code. That relaxed the cell's atoms again at its volume, to 0.003 eV/Å, and found its force constants by perturbation theory, at 500 eV and the k-point (¼, ¼, ¼). They were interpolated to 4×4×4 wavevectors. The long-ranged forces of the Born charges are left out in this cell, where the filled and empty levels at that k-point, which may be a defect's, lie within 0.5 eV, and the levels there are smeared by 0.05 eV. A mode's diffusivity sums its couplings to the others by the heat flux, and we gave that sum's delta function a Gaussian's standard deviation of 1.2 meV, which is four spacings of the lower half of the modes. The modes have Bose–Einstein statistics, and the structure is frozen at every temperature. Anharmonicity, the long free paths of sound waves, any electrons' heat and a film's interfaces are left out.", "known_error": "It failed its check, and can read far too low. For 17 films of silicon nitride, silicon and carbon at room temperature, it gave a median 0.7 of the measured value, and 0.4 to 1.0 for eight in ten. It told them apart no better than one constant does. Hydrogenated silicon came out at a third of the measured value, and a bulk diamond-like carbon at under a tenth. Three carbon films read 0.8 to 1.5 at room temperature, and 0.4 to 0.9 at 100 K.", "cautions": ["Some of these results are doubtful; see the notes after them."], "at_300_k_w_per_m_k": 0.714, "along_x_y_and_z_at_300_k_w_per_m_k": [0.607, 0.67, 0.866], "by_temperature_w_per_m_k": {"100 K": 0.409, "150 K": 0.552, "200 K": 0.634, "250 K": 0.683, "300 K": 0.714, "400 K": 0.749, "500 K": 0.766, "600 K": 0.776}, "notes_on_the_results": {"cautions": ["In this cell, halving or doubling the Gaussian changes the value at 100 K by 12%."]}}, "run_times": ["r²SCAN+rVV10 relaxation, perturbation theory and Allen–Feldman sums in our DFT code (97 atoms): 587 s on 16 vCPUs (AMD EPYC)."]}